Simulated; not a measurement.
{"material": "Os(0001) on Sc-ended ScB₂(11−21) (aluminium diboride structure)", "family": "metal films on borides", "design": {"metal": "Os(0001)", "substrate": "ScB2(11-21):Sc"}, "interface": "Os(0001) on Sc-ended ScB₂(11−21) (aluminium diboride structure)", "metal_structure": "hcp", "model": "A clean film on a clean face, at 0 K. It is strained to a common cell with at least six of its atoms to a layer, and never to a smaller one or a multiple of that, even where the two lattices match, so it usually meets the face at many different sites. The work of adhesion is the work to part them, or twice the metal's surface energy if that is less. The contact angle follows from it by the Young–Dupré equation.", "method": "r²SCAN+rVV10 with PAW at 450 eV, in the DFT code. The learned potential PET-MAD searched for the face's reconstruction and the film's placing, and DFT relaxed the lowest that it found, with the ceramic's lower half held and the film's outer layers rigid. There is no dipole correction. Each material's crystal and surface energy, and an insulator's band edges, were calculated once beforehand, and aren't among this design's timed runs.", "check_against_measurements": {"summary": "The work of adhesion was compared with published wetting, mostly read at second hand (Samsonov 1973, Passerone 2006 and 2007, and others). Nearly all is of liquid drops, whose works were divided by 0.78, the median ratio of the liquids' measured tensions to the calculated surface energies. On 18 pairs, changes were 1.21 J/m² off, against 1.36 for predicting none. All 18 were calculated to wet fully, though 13 were measured at over 90°, perhaps on oxidised faces. Each value is then twice the metal's surface energy, whatever the substrate. With one disputed pair, Cu on TiB₂, the method is no better than predicting no change. The height is unchecked. Those pairs are all on TiB₂, ZrB₂ and HfB₂, so the other borides are unchecked, as are films of Sb, Bi and compounds.", "properties": {"work of adhesion": {"bar": "missed, with an error in a change of 1.21 J/m² where at most 0.45 was allowed, and 55% of signs right where 80% were needed", "least_change_taken_as_resolved": "1.3 J/m²"}}}, "warnings": ["This face's ending names its highest atoms, or an ionic crystal's highest cation, which needn't make up its whole outer plane."], "work_of_adhesion_J_per_m2": 3.13, "work_to_part_J_per_m2": 3.13, "work_to_part_before_sides_relax_J_per_m2": 4.89, "work_to_part_by_PET_MAD_J_per_m2": 2.57, "given_back_as_sides_relax_J_per_m2": {"film": 1.37, "ceramic": 0.38}, "contact_angle_degrees": 98, "metal_surface_energy_J_per_m2": 3.64, "ceramic_surface_energy_mean_of_both_faces_J_per_m2": 3.21, "first_layer_above_highest_ceramic_atom_angstrom": 1.91, "first_layer_to_nearest_ceramic_atom": {"Os–B": {"least_angstrom": 2.11, "mean_angstrom": 2.75, "film_atoms": 10, "film_atoms_near_the_least": 3, "near_means_within_angstrom": 0.35}, "Os–Sc": {"least_angstrom": 2.36, "mean_angstrom": 2.72, "film_atoms": 10, "film_atoms_near_the_least": 4, "near_means_within_angstrom": 0.35}}, "in_the_top_angstrom_of_a_cell_of_the_bare_face": "1 Sc and 2 B", "area_angstrom2": 62.8, "film_principal_strains": [-0.0029, -0.0238], "angle_as_laid_between_film_shortest_in_plane_bond_and_face_shortest_repeat_degrees": 19.5, "k_mesh": [5, 2, 1], "crystals": ["ScB₂ is indexed in P6/mmm, with a = 3.139 Å, c = 3.518 Å, as DFT relaxed it. It started from the Crystallography Open Database's entry 1510831, which PET-MAD relaxed first."], "structure_relaxed_by_PET_MAD": {"cell_angstrom": [[4.715, 0.0, 0.0], [0.023, 13.328, 0.0], [0.0, 0.0, 27.072]], "elements": ["B", "B", "B", "B", "B", "B", "Sc", "Sc", "Sc", "B", "B", "B", "B", "B", "B", "Sc", "Sc", "Sc", "B", "B", "B", "B", "B", "B", "Sc", "Sc", "Sc", "B", "B", "B", "B", "B", "B", "Sc", "Sc", "Sc", "B", "B", "B", "B", "B", "B", "Sc", "Sc", "Sc", "B", "B", "B", "B", "B", "B", "Sc", "Sc", "Sc", "Os", "Os", "Os", "Os", "Os", "Os", "Os", "Os", "Os", "Os", "Os", "Os", "Os", "Os", "Os", "Os", "Os", "Os", "Os", "Os", "Os", "Os", "Os", "Os", "Os", "Os", "Os", "Os", "Os", "Os", "Os", "Os", "Os", "Os", "Os", "Os", "Os", "Os", "Os", "Os"], "positions_angstrom": [[3.6, 0.154, 5.5], [0.465, 4.597, 5.5], [2.044, 9.039, 5.5], [1.35, 3.343, 5.5], [2.93, 7.785, 5.5], [4.509, 12.228, 5.5], [1.134, 0.801, 5.827], [2.713, 5.244, 5.827], [4.293, 9.686, 5.827], [2.354, 2.756, 6.68], [3.934, 7.199, 6.68], [0.798, 11.642, 6.68], [3.385, 1.297, 6.68], [0.249, 5.739, 6.68], [1.829, 10.182, 6.68], [4.678, 3.302, 7.423], [1.542, 7.745, 7.423], [3.122, 12.187, 7.423], [4.462, 0.918, 8.109], [1.327, 5.36, 8.109], [2.906, 9.803, 8.109], [2.359, 3.898, 8.108], [3.938, 8.341, 8.108], [0.803, 12.783, 8.108], [2.09, 1.475, 8.812], [3.67, 5.918, 8.812], [0.534, 10.36, 8.812], [3.395, 3.495, 9.526], [0.268, 7.949, 9.552], [1.842, 12.383, 9.569], [4.43, 2.023, 9.539], [1.301, 6.479, 9.53], [2.887, 10.92, 9.567], [1.028, 4.054, 10.227], [2.62, 8.514, 10.242], [4.184, 12.938, 10.273], [0.744, 1.655, 10.961], [2.354, 6.107, 10.913], [3.936, 10.561, 10.994], [1.804, 0.158, 10.983], [3.399, 4.613, 10.914], [0.267, 9.042, 10.999], [3.088, 2.17, 11.787], [4.697, 6.648, 11.783], [1.541, 11.085, 11.896], [4.408, 4.179, 12.272], [1.347, 8.618, 12.398], [2.875, 13.03, 12.419], [0.676, 2.795, 12.326], [2.298, 7.205, 12.272], [3.889, 11.681, 12.416], [0.533, 0.401, 12.965], [2.093, 4.776, 12.903], [3.666, 9.295, 12.964], [4.15, 5.906, 15.094], [6.469, 4.693, 15.302], [4.186, 8.49, 15.216], [6.512, 7.291, 14.315], [4.173, 11.376, 14.852], [6.462, 9.884, 15.012], [4.059, 14.084, 15.135], [6.568, 12.618, 15.016], [4.296, 16.611, 14.252], [6.568, 15.431, 15.039], [4.965, 7.278, 17.287], [7.327, 6.029, 17.272], [4.955, 10.007, 17.185], [7.266, 8.637, 17.235], [4.953, 12.635, 17.16], [7.314, 11.291, 17.138], [4.949, 15.34, 17.218], [7.279, 13.979, 17.209], [4.88, 4.636, 17.28], [7.337, 16.61, 17.281], [4.144, 5.98, 19.417], [6.499, 4.647, 19.417], [4.148, 8.646, 19.417], [6.503, 7.313, 19.417], [4.153, 11.311, 19.417], [6.508, 9.978, 19.417], [4.157, 13.977, 19.417], [6.513, 12.644, 19.417], [4.162, 16.642, 19.417], [6.517, 15.31, 19.417], [4.932, 7.313, 21.572], [7.287, 5.98, 21.572], [4.936, 9.978, 21.572], [7.291, 8.646, 21.572], [4.941, 12.644, 21.572], [7.296, 11.311, 21.572], [4.946, 15.31, 21.572], [7.301, 13.977, 21.572], [4.927, 4.647, 21.572], [7.305, 16.642, 21.572]]}, "structure_relaxed_by_DFT": {"cell_angstrom": [[4.715, 0.0, 0.0], [0.023, 13.328, 0.0], [0.0, 0.0, 27.072]], "elements": ["B", "B", "B", "B", "B", "B", "Sc", "Sc", "Sc", "B", "B", "B", "B", "B", "B", "Sc", "Sc", "Sc", "B", "B", "B", "B", "B", "B", "Sc", "Sc", "Sc", "B", "B", "B", "B", "B", "B", "Sc", "Sc", "Sc", "B", "B", "B", "B", "B", "B", "Sc", "Sc", "Sc", "B", "B", "B", "B", "B", "B", "Sc", "Sc", "Sc", "Os", "Os", "Os", "Os", "Os", "Os", "Os", "Os", "Os", "Os", "Os", "Os", "Os", "Os", "Os", "Os", "Os", "Os", "Os", "Os", "Os", "Os", "Os", "Os", "Os", "Os", "Os", "Os", "Os", "Os", "Os", "Os", "Os", "Os", "Os", "Os", "Os", "Os", "Os", "Os"], "positions_angstrom": [[3.6, 0.154, 5.5], [0.465, 4.597, 5.5], [2.044, 9.039, 5.5], [1.35, 3.343, 5.5], [2.93, 7.785, 5.5], [4.509, 12.228, 5.5], [1.134, 0.801, 5.827], [2.713, 5.244, 5.827], [4.293, 9.686, 5.827], [2.354, 2.756, 6.68], [3.934, 7.199, 6.68], [0.798, 11.642, 6.68], [3.385, 1.297, 6.68], [0.249, 5.739, 6.68], [1.829, 10.182, 6.68], [4.678, 3.302, 7.423], [1.542, 7.745, 7.423], [3.122, 12.187, 7.423], [4.462, 0.918, 8.109], [1.327, 5.36, 8.109], [2.906, 9.803, 8.109], [2.359, 3.898, 8.108], [3.938, 8.341, 8.108], [0.803, 12.783, 8.108], [2.09, 1.475, 8.812], [3.67, 5.918, 8.812], [0.534, 10.36, 8.812], [3.392, 3.503, 9.517], [0.261, 7.946, 9.544], [1.843, 12.39, 9.545], [4.435, 2.023, 9.529], [1.297, 6.472, 9.518], [2.89, 10.918, 9.538], [1.019, 4.045, 10.233], [2.603, 8.511, 10.232], [4.176, 12.937, 10.262], [0.742, 1.651, 10.947], [2.333, 6.117, 10.909], [3.93, 10.555, 10.952], [1.812, 0.17, 10.956], [3.401, 4.608, 10.915], [0.258, 9.052, 10.985], [3.096, 2.164, 11.812], [4.666, 6.659, 11.813], [1.53, 11.083, 11.905], [4.4, 4.165, 12.302], [1.317, 8.661, 12.441], [2.87, 13.018, 12.438], [0.698, 2.763, 12.375], [2.269, 7.217, 12.276], [3.898, 11.655, 12.37], [0.548, 0.351, 12.882], [2.09, 4.803, 12.83], [3.622, 9.292, 12.878], [4.204, 5.845, 14.935], [6.505, 4.618, 15.166], [4.28, 8.423, 15.029], [6.59, 7.25, 14.348], [4.186, 11.329, 14.681], [6.445, 9.877, 14.811], [4.015, 14.008, 14.964], [6.575, 12.571, 14.874], [4.208, 16.568, 14.28], [6.542, 15.395, 14.819], [4.962, 7.246, 17.135], [7.339, 5.972, 17.098], [4.955, 9.935, 17.024], [7.299, 8.589, 17.047], [4.956, 12.589, 17.021], [7.307, 11.243, 16.998], [4.951, 15.285, 17.047], [7.289, 13.93, 17.053], [4.91, 4.589, 17.124], [7.342, 16.552, 17.111], [4.148, 5.928, 19.216], [6.503, 4.596, 19.216], [4.152, 8.594, 19.216], [6.508, 7.261, 19.216], [4.157, 11.259, 19.216], [6.512, 9.926, 19.216], [4.162, 13.925, 19.216], [6.517, 12.592, 19.216], [4.166, 16.59, 19.216], [6.521, 15.258, 19.216], [4.936, 7.261, 21.372], [7.291, 5.928, 21.372], [4.94, 9.927, 21.372], [7.296, 8.594, 21.372], [4.945, 12.592, 21.372], [7.3, 11.259, 21.372], [4.95, 15.258, 21.372], [7.305, 13.925, 21.372], [4.931, 4.596, 21.372], [7.31, 16.59, 21.372]]}, "run_times": ["search of a film's placings with PET-MAD (94 atoms): 113 s on 16 vCPUs (AMD EPYC).", "r²SCAN+rVV10 relaxation of a slab, 5 runs (40 to 94 atoms): 75 to 522 s each on 16 vCPUs (AMD EPYC, Intel Xeon)."]}